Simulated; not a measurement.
{"material": "amorphous Be₀.₈Hf₀.₂O₁.₂ on InGaAs₂", "family": "amorphous insulators on silicon, germanium and other cubic channels", "design": {"channel": "InGaAs2", "host": "Be", "guest": "Hf", "share": 0.2, "nitrogen": 0}, "what": "one periodic stack of amorphous Be₀.₈Hf₀.₂O₁.₂ and InGaAs₂(001), with two interfaces", "formula": "Be68Ga24Hf17In24As40O114", "method": "A stack is periodic, with two abrupt interfaces on InGaAs₂(001), and has no native oxide, interlayer, hydrogen or fixed charge. Both of the channel's faces end in Ga and In. The insulator has just enough extra anions to take the electrons of the faces' cut bonds. The channel is an unstrained, ordered cell of eight atoms, and not a random alloy. The insulator was melted and quenched between the faces by the learned potential PET-MAD, with every mass set to 25 u, under restraints that keep the channel whole, its back bonds free of anions, the anions apart and the film unpolarised. Then r²SCAN relaxed it for up to about eight steps at one k-point, with the channel's inner planes held, and lined up the two sides by the potentials at their atoms. The insulator's edges are medians over 6 cells of the glass alone, which PET-MAD quenched and r²SCAN relaxed. They are from PBE0 with 1/ε∞ of exact exchange, in one snapshot of PET-MAD's zero-point and 300 K vibrations. The channel's edges are HSE06's at r²SCAN's lattice, with the valence edge raised as spin–orbit coupling raises r²SCAN's. The code is our DFT code, but for the channel's lattice and spin–orbit shift and the glass's ε∞, which are VASP's.", "check_against_measurements": {"summary": "This method failed its check, against internal photoemission from one group on 12 channels and photoemission from seven groups on silicon. Between channels, a change in the insulator's conduction edge over the channel's valence edge was 0.68 eV off (root mean square), where 0.5 was allowed and predicting no change gives 0.70. A change of insulator was 0.69 eV off for electrons, against 0.64, and 0.87 for holes, against 0.92. Without silica, both were about twice as far off as predicting no change. Against internal photoemission, the conduction edges of insulators other than silica lay 0.5 eV too low on silicon, on average, and 0.5 eV too high on germanium. Barriers for holes were 0.7 eV too high on average, and Al₂O₃'s and HfO₂'s on silicon 0.9 to 2.3 eV too high. Nine of the alloy channels weren't compared, SiGe among them. The channel's gap, which the barrier for electrons subtracts, is unchecked, as are the density, the permittivity and the bonds.", "properties": {}}, "caveats": ["The potential feels no long-range field, and it sets where the ions near the interface end up, and so the interface's dipole. Melting eight pairs again in r²SCAN moved their mean barriers by up to 0.7 eV, and the standard errors leave that out.", "A stack has a gap if r²SCAN gives it over 0.3 eV at its one k-point. The others are averaged in, and the mean is unsound if they are the majority.", "By our own rule, a cell is partly crystallised if its cations' strongest Bragg peak is over half a perfect crystal's. Glassy ones have 0.15 to 0.4 of it, and some lie between.", "The hybrid's gaps of these glasses can miss those of real films by about 2 eV either way. Silica's is 9.9 eV against a measured 8.9 (Afanas'ev and Stesmans, 2000)."], "this_stack": {"electron_barrier_ev": 3.471, "hole_barrier_ev": 3.422, "r2scan_gap_at_one_k_point_ev": 1.429}, "mean_of_all_stacks": {"electron_barrier_ev": 3.637, "hole_barrier_ev": 3.256, "percent_with_a_gap": 100.0}, "partly_crystallised": false, "strongest_bragg_peak_of_the_cations": 0.092, "mean_atom_of_the_channel_faces": {"bonds_to_insulator_anions": 2.25, "bonds_to_insulator_cations": 0.062, "bonds_along_the_face": 0.0, "share_with_under_four_bonds": 0.0}, "largest_force_left_ev_angstrom": 0.038, "quench_ps": 15.0, "structure_from_learned_potential": {"lattice_angstrom": [[11.782, 0.0, 0.0], [0.0, 11.782, 0.0], [0.0, 0.0, 31.226]], "sites_fractional": [["Ga", 0.9777, 0.9806, 0.4692], ["In", 0.2728, 0.2727, 0.4573], ["Ga", 0.037, 0.5593, 0.4729], ["In", 0.286, 0.7614, 0.4828], ["Ga", 0.4664, 0.9934, 0.4705], ["In", 0.7519, 0.2579, 0.4836], ["Ga", 0.4968, 0.4753, 0.4585], ["In", 0.7589, 0.7466, 0.4685], ["As", 0.1122, 0.3924, 0.4258], ["As", 0.3891, 0.1246, 0.4162], ["As", 0.1257, 0.8721, 0.4292], ["As", 0.386, 0.629, 0.4241], ["As", 0.6273, 0.3562, 0.4204], ["As", 0.8806, 0.1332, 0.4294], ["As", 0.6068, 0.8732, 0.4296], ["As", 0.8944, 0.629, 0.4219], ["Ga", 0.9994, 0.2555, 0.379], ["In", 0.2442, 0.997, 0.377], ["Ga", 0.0086, 0.7587, 0.3774], ["In", 0.2511, 0.5044, 0.3764], ["Ga", 0.5043, 0.2492, 0.3733], ["In", 0.748, 0.0025, 0.3803], ["Ga", 0.4994, 0.7509, 0.3772], ["In", 0.7532, 0.4978, 0.3771], ["As", 0.1151, 0.125, 0.3301], ["As", 0.385, 0.375, 0.3301], ["As", 0.1151, 0.625, 0.3301], ["As", 0.385, 0.875, 0.3301], ["As", 0.6151, 0.125, 0.3301], ["As", 0.885, 0.375, 0.3301], ["As", 0.6151, 0.625, 0.3301], ["As", 0.885, 0.875, 0.3301], ["Ga", 0.0, 0.0, 0.283], ["In", 0.25, 0.25, 0.283], ["Ga", 0.0, 0.5, 0.283], ["In", 0.25, 0.75, 0.283], ["Ga", 0.5, 0.0, 0.283], ["In", 0.75, 0.25, 0.283], ["Ga", 0.5, 0.5, 0.283], ["In", 0.75, 0.75, 0.283], ["As", 0.1151, 0.375, 0.2358], ["As", 0.385, 0.125, 0.2358], ["As", 0.1151, 0.875, 0.2358], ["As", 0.385, 0.625, 0.2358], ["As", 0.6151, 0.375, 0.2358], ["As", 0.885, 0.125, 0.2358], ["As", 0.6151, 0.875, 0.2358], ["As", 0.885, 0.625, 0.2358], ["Ga", 0.0, 0.25, 0.1887], ["In", 0.25, 0.0, 0.1887], ["Ga", 0.0, 0.75, 0.1887], ["In", 0.25, 0.5, 0.1887], ["Ga", 0.5, 0.25, 0.1887], ["In", 0.75, 0.0, 0.1887], ["Ga", 0.5, 0.75, 0.1887], ["In", 0.75, 0.5, 0.1887], ["As", 0.1151, 0.125, 0.1415], ["As", 0.385, 0.375, 0.1415], ["As", 0.1151, 0.625, 0.1415], ["As", 0.385, 0.875, 0.1415], ["As", 0.6151, 0.125, 0.1415], ["As", 0.885, 0.375, 0.1415], ["As", 0.6151, 0.625, 0.1415], ["As", 0.885, 0.875, 0.1415], ["Ga", 0.9921, 0.0069, 0.095], ["In", 0.2506, 0.2546, 0.0937], ["Ga", 0.0, 0.5048, 0.095], ["In", 0.2544, 0.7443, 0.0966], ["Ga", 0.5042, 0.0047, 0.0926], ["In", 0.7574, 0.2371, 0.0912], ["Ga", 0.5021, 0.4986, 0.0932], ["In", 0.7449, 0.7518, 0.0943], ["As", 0.1252, 0.3935, 0.049], ["As", 0.3935, 0.1405, 0.0445], ["As", 0.1091, 0.87, 0.0553], ["As", 0.388, 0.6306, 0.0472], ["As", 0.6147, 0.3662, 0.0463], ["As", 0.8877, 0.1099, 0.0389], ["As", 0.6198, 0.8799, 0.0453], ["As", 0.886, 0.6322, 0.0472], ["Ga", 0.0091, 0.265, 0.0066], ["In", 0.2556, 0.9914, 0.0172], ["Ga", 0.0153, 0.7511, 0.0018], ["In", 0.2501, 0.5233, 0.996], ["Ga", 0.4831, 0.2802, 0.9913], ["In", 0.7752, 0.9344, 0.9856], ["Ga", 0.4783, 0.779, 0.0022], ["In", 0.7777, 0.4712, 0.0083], ["O", 0.0246, 0.4916, 0.5267], ["Be", 0.413, 0.629, 0.6683], ["O", 0.8161, 0.4582, 0.8632], ["O", 0.4473, 0.6836, 0.8727], ["Be", 0.6898, 0.4736, 0.6231], ["Be", 0.8755, 0.0728, 0.6255], ["O", 0.4581, 0.9807, 0.7587], ["Be", 0.3986, 0.8011, 0.6754], ["Be", 0.8942, 0.4142, 0.6689], ["Be", 0.7204, 0.9151, 0.6133], ["Be", 0.9893, 0.7433, 0.7064], ["O", 0.4259, 0.3154, 0.8214], ["O", 0.3698, 0.0467, 0.6065], ["O", 0.3059, 0.6245, 0.7796], ["Be", 0.8943, 0.5788, 0.6246], ["Be", 0.0933, 0.296, 0.8495], ["O", 0.3098, 0.709, 0.6911], ["O", 0.578, 0.2297, 0.623], ["Be", 0.1808, 0.8961, 0.5983], ["Hf", 0.9771, 0.5275, 0.761], ["Be", 0.1683, 0.1002, 0.7202], ["O", 0.0781, 0.8514, 0.8913], ["Be", 0.5441, 0.5806, 0.8699], ["O", 0.5922, 0.5192, 0.5045], ["Be", 0.8534, 0.9235, 0.5332], ["O", 0.4252, 0.9299, 0.6699], ["O", 0.3924, 0.2479, 0.5555], ["O", 0.8838, 0.4007, 0.7846], ["O", 0.5345, 0.239, 0.9371], ["O", 0.0634, 0.4758, 0.9165], ["Be", 0.6338, 0.1162, 0.6423], ["O", 0.6923, 0.4489, 0.5705], ["Be", 0.7366, 0.5056, 0.5212], ["O", 0.7258, 0.7016, 0.7031], ["Be", 0.4145, 0.2013, 0.7996], ["O", 0.5541, 0.4546, 0.6368], ["O", 0.113, 0.1729, 0.8634], ["Be", 0.2504, 0.5489, 0.6217], ["Be", 0.8634, 0.7715, 0.9242], ["O", 0.425, 0.5308, 0.7033], ["Be", 0.0457, 0.2538, 0.6941], ["Be", 0.7546, 0.0328, 0.7772], ["O", 0.392, 0.685, 0.5306], ["O", 0.8597, 0.0371, 0.7491], ["O", 0.985, 0.6111, 0.817], ["Be", 0.389, 0.8046, 0.8727], ["Be", 0.438, 0.6305, 0.9236], ["O", 0.1115, 0.229, 0.9648], ["O", 0.0275, 0.8666, 0.5889], ["O", 0.6187, 0.8859, 0.7087], ["O", 0.8078, 0.1864, 0.5472], ["Be", 0.3825, 0.0688, 0.7305], ["Be", 0.1032, 0.19, 0.6168], ["O", 0.1597, 0.5641, 0.586], ["Hf", 0.7396, 0.7711, 0.7608], ["O", 0.6705, 0.796, 0.6285], ["O", 0.1219, 0.4496, 0.7491], ["O", 0.7633, 0.8681, 0.5626], ["Be", 0.2837, 0.8857, 0.945], ["O", 0.8466, 0.9483, 0.6313], ["O", 0.176, 0.9633, 0.9539], ["O", 0.0163, 0.827, 0.6707], ["Be", 0.115, 0.9124, 0.6806], ["O", 0.405, 0.8541, 0.8277], ["O", 0.573, 0.1024, 0.696], ["O", 0.1715, 0.9847, 0.5601], ["O", 0.286, 0.3504, 0.7183], ["O", 0.6638, 0.0397, 0.9567], ["Be", 0.5229, 0.4014, 0.8134], ["O", 0.5217, 0.5351, 0.8227], ["O", 0.6319, 0.3455, 0.7949], ["O", 0.3195, 0.5669, 0.9328], ["O", 0.6475, 0.4959, 0.7123], ["O", 0.9545, 0.0246, 0.5304], ["Hf", 0.9243, 0.1334, 0.8666], ["O", 0.6488, 0.1108, 0.7814], ["Be", 0.243, 0.3428, 0.6655], ["Be", 0.3613, 0.7589, 0.5711], ["O", 0.5049, 0.3228, 0.6954], ["Be", 0.1737, 0.3288, 0.7436], ["Be", 0.5014, 0.2067, 0.5339], ["O", 0.1011, 0.9839, 0.7235], ["O", 0.8384, 0.8022, 0.8717], ["Hf", 0.2063, 0.4917, 0.882], ["Hf", 0.8938, 0.392, 0.9172], ["Be", 0.5537, 0.0947, 0.7499], ["O", 0.7791, 0.0314, 0.8761], ["Be", 0.5399, 0.75, 0.6137], ["O", 0.5228, 0.711, 0.9505], ["Be", 0.3601, 0.38, 0.5356], ["O", 0.8326, 0.2308, 0.9178], ["O", 0.9973, 0.0466, 0.9172], ["O", 0.9758, 0.4966, 0.6442], ["O", 0.1993, 0.9387, 0.6454], ["O", 0.3329, 0.3725, 0.8971], ["O", 0.7627, 0.6408, 0.7969], ["O", 0.3428, 0.929, 0.4993], ["O", 0.2872, 0.0843, 0.6995], ["Hf", 0.7373, 0.3905, 0.7491], ["Be", 0.6348, 0.7721, 0.678], ["O", 0.3256, 0.1247, 0.9145], ["Hf", 0.832, 0.6295, 0.8559], ["Be", 0.8595, 0.3479, 0.8314], ["O", 0.2005, 0.1979, 0.5844], ["Be", 0.559, 0.9744, 0.6775], ["Be", 0.1407, 0.4727, 0.551], ["O", 0.394, 0.3804, 0.4853], ["O", 0.3602, 0.8718, 0.9842], ["Be", 0.4864, 0.3249, 0.6421], ["Be", 0.3994, 0.2875, 0.7212], ["O", 0.9924, 0.1122, 0.6024], ["O", 0.1306, 0.2633, 0.6566], ["Hf", 0.6843, 0.1481, 0.9123], ["Be", 0.5753, 0.4227, 0.5417], ["Hf", 0.9793, 0.9377, 0.7663], ["Be", 0.5979, 0.2312, 0.6986], ["O", 0.3505, 0.3218, 0.6354], ["O", 0.6677, 0.6297, 0.8908], ["Be", 0.648, 0.5158, 0.9194], ["Be", 0.4163, 0.9792, 0.811], ["O", 0.556, 0.7642, 0.7694], ["Be", 0.3988, 0.445, 0.9321], ["O", 0.1636, 0.3956, 0.8355], ["Be", 0.3167, 0.2534, 0.5964], ["O", 0.1017, 0.6478, 0.9711], ["Be", 0.0399, 0.8912, 0.8473], ["O", 0.8278, 0.4078, 0.5063], ["Be", 0.9523, 0.8707, 0.6307], ["O", 0.7556, 0.9095, 0.8016], ["Be", 0.8056, 0.2535, 0.6718], ["Be", 0.4648, 0.9532, 0.6146], ["O", 0.7443, 0.7836, 0.9487], ["Be", 0.9507, 0.3811, 0.5241], ["O", 0.8016, 0.224, 0.8285], ["O", 0.3937, 0.0991, 0.8285], ["O", 0.2295, 0.7795, 0.5799], ["Be", 0.4953, 0.6012, 0.54], ["Be", 0.4745, 0.5219, 0.6044], ["O", 0.926, 0.2933, 0.6869], ["O", 0.7634, 0.5826, 0.6352], ["Be", 0.0379, 0.924, 0.9313], ["Be", 0.0737, 0.5398, 0.6707], ["O", 0.719, 0.2619, 0.7101], ["Be", 0.6445, 0.7217, 0.9306], ["O", 0.2946, 0.8218, 0.9038], ["Hf", 0.7158, 0.2766, 0.5881], ["O", 0.6043, 0.9945, 0.6267], ["Be", 0.9412, 0.1604, 0.5504], ["O", 0.1721, 0.6585, 0.8624], ["Be", 0.0833, 0.6968, 0.8268], ["Hf", 0.159, 0.1218, 0.9222], ["O", 0.9461, 0.8488, 0.9602], ["O", 0.507, 0.7234, 0.6645], ["O", 0.7682, 0.6375, 0.5217], ["Be", 0.0426, 0.9953, 0.5685], ["O", 0.9204, 0.6711, 0.5915], ["O", 0.4551, 0.4667, 0.5589], ["O", 0.9132, 0.7866, 0.7442], ["O", 0.7802, 0.3707, 0.6386], ["O", 0.3721, 0.5891, 0.622], ["Hf", 0.4247, 0.2257, 0.8819], ["O", 0.7414, 0.4584, 0.943], ["O", 0.0733, 0.8176, 0.8086], ["O", 0.2228, 0.3815, 0.5397], ["O", 0.9668, 0.3131, 0.8618], ["Be", 0.7915, 0.9151, 0.8515], ["O", 0.3891, 0.3993, 0.9795], ["Be", 0.5326, 0.8761, 0.7454], ["O", 0.1165, 0.6821, 0.502], ["O", 0.5172, 0.5057, 0.9129], ["Hf", 0.3089, 0.0713, 0.5448], ["Be", 0.3116, 0.0096, 0.6549], ["Hf", 0.7444, 0.7003, 0.581], ["O", 0.7741, 0.1542, 0.6369], ["O", 0.9156, 0.6399, 0.9165], ["O", 0.8702, 0.8734, 0.4883], ["Be", 0.7446, 0.5761, 0.6922], ["O", 0.8544, 0.5031, 0.7125], ["O", 0.59, 0.1903, 0.8608], ["O", 0.4857, 0.0864, 0.5174], ["Hf", 0.0818, 0.7037, 0.5647], ["O", 0.4303, 0.1835, 0.7508], ["Be", 0.154, 0.2578, 0.5394], ["Be", 0.5344, 0.4612, 0.6902], ["O", 0.1123, 0.214, 0.7358], ["O", 0.9158, 0.3759, 0.9824], ["Hf", 0.4427, 0.6831, 0.8051], ["Be", 0.181, 0.7728, 0.888], ["Be", 0.0284, 0.5962, 0.935], ["O", 0.0129, 0.2688, 0.5363], ["O", 0.0545, 0.627, 0.7095], ["O", 0.6052, 0.2874, 0.5321], ["O", 0.9765, 0.9977, 0.8285], ["Hf", 0.2691, 0.5586, 0.7228], ["O", 0.4517, 0.8335, 0.5935], ["O", 0.1972, 0.4948, 0.6636], ["Be", 0.6689, 0.2107, 0.8173], ["O", 0.2113, 0.1703, 0.5052], ["O", 0.5725, 0.6463, 0.5805]]}, "structure_after_r2scan": {"lattice_angstrom": [[11.782, 0.0, 0.0], [0.0, 11.782, 0.0], [0.0, 0.0, 31.226]], "sites_fractional": [["Ga", 0.9713, 0.9769, 0.4705], ["In", 0.2643, 0.2695, 0.4583], ["Ga", 0.0306, 0.5554, 0.473], ["In", 0.279, 0.7567, 0.483], ["Ga", 0.4593, 0.9907, 0.4716], ["In", 0.7453, 0.2538, 0.484], ["Ga", 0.4897, 0.4708, 0.4592], ["In", 0.7531, 0.7435, 0.4687], ["As", 0.1071, 0.3915, 0.4257], ["As", 0.3844, 0.1232, 0.4171], ["As", 0.1205, 0.8687, 0.4304], ["As", 0.3845, 0.6279, 0.4246], ["As", 0.6219, 0.3528, 0.4212], ["As", 0.8785, 0.1314, 0.4302], ["As", 0.6017, 0.8713, 0.4303], ["As", 0.8898, 0.6274, 0.4218], ["Ga", 0.9977, 0.2531, 0.3789], ["In", 0.2409, 0.9934, 0.3776], ["Ga", 0.0063, 0.7567, 0.3776], ["In", 0.2498, 0.503, 0.3769], ["Ga", 0.5002, 0.2459, 0.3735], ["In", 0.7456, 0.9999, 0.381], ["Ga", 0.4978, 0.7491, 0.3772], ["In", 0.7496, 0.4947, 0.3777], ["As", 0.1151, 0.125, 0.3301], ["As", 0.385, 0.375, 0.3301], ["As", 0.1151, 0.625, 0.3301], ["As", 0.385, 0.875, 0.3301], ["As", 0.6151, 0.125, 0.3301], ["As", 0.885, 0.375, 0.3301], ["As", 0.6151, 0.625, 0.3301], ["As", 0.885, 0.875, 0.3301], ["Ga", 0.0, 0.0, 0.283], ["In", 0.25, 0.25, 0.283], ["Ga", 0.0, 0.5, 0.283], ["In", 0.25, 0.75, 0.283], ["Ga", 0.5, 0.0, 0.283], ["In", 0.75, 0.25, 0.283], ["Ga", 0.5, 0.5, 0.283], ["In", 0.75, 0.75, 0.283], ["As", 0.1151, 0.375, 0.2358], ["As", 0.385, 0.125, 0.2358], ["As", 0.1151, 0.875, 0.2358], ["As", 0.385, 0.625, 0.2358], ["As", 0.6151, 0.375, 0.2358], ["As", 0.885, 0.125, 0.2358], ["As", 0.6151, 0.875, 0.2358], ["As", 0.885, 0.625, 0.2358], ["Ga", 0.0, 0.25, 0.1887], ["In", 0.25, 0.0, 0.1887], ["Ga", 0.0, 0.75, 0.1887], ["In", 0.25, 0.5, 0.1887], ["Ga", 0.5, 0.25, 0.1887], ["In", 0.75, 0.0, 0.1887], ["Ga", 0.5, 0.75, 0.1887], ["In", 0.75, 0.5, 0.1887], ["As", 0.1151, 0.125, 0.1415], ["As", 0.385, 0.375, 0.1415], ["As", 0.1151, 0.625, 0.1415], ["As", 0.385, 0.875, 0.1415], ["As", 0.6151, 0.125, 0.1415], ["As", 0.885, 0.375, 0.1415], ["As", 0.6151, 0.625, 0.1415], ["As", 0.885, 0.875, 0.1415], ["Ga", 0.9924, 0.0054, 0.0946], ["In", 0.2521, 0.2525, 0.0937], ["Ga", 0.0005, 0.5033, 0.0949], ["In", 0.2548, 0.7437, 0.0964], ["Ga", 0.5046, 0.0027, 0.0927], ["In", 0.7575, 0.2359, 0.091], ["Ga", 0.5028, 0.4972, 0.0934], ["In", 0.7462, 0.7507, 0.0942], ["As", 0.1249, 0.3903, 0.0493], ["As", 0.3938, 0.1365, 0.0446], ["As", 0.1071, 0.8663, 0.0547], ["As", 0.3876, 0.6263, 0.0474], ["As", 0.6128, 0.3638, 0.0464], ["As", 0.8849, 0.1061, 0.0388], ["As", 0.6183, 0.8763, 0.0452], ["As", 0.8856, 0.6286, 0.0469], ["Ga", 0.0081, 0.2605, 0.0077], ["In", 0.2543, 0.9882, 0.017], ["Ga", 0.0148, 0.745, 0.0012], ["In", 0.2492, 0.5181, 0.9964], ["Ga", 0.482, 0.2748, 0.9914], ["In", 0.7729, 0.9256, 0.9851], ["Ga", 0.4764, 0.7734, 0.0021], ["In", 0.777, 0.4672, 0.0082], ["O", 0.0154, 0.4885, 0.5272], ["Be", 0.4017, 0.6222, 0.6695], ["O", 0.8121, 0.448, 0.8638], ["O", 0.4441, 0.674, 0.8731], ["Be", 0.6798, 0.4666, 0.624], ["Be", 0.8673, 0.0647, 0.6263], ["O", 0.4486, 0.9705, 0.7594], ["Be", 0.3874, 0.7945, 0.6757], ["Be", 0.8832, 0.4066, 0.6698], ["Be", 0.7116, 0.9062, 0.6135], ["Be", 0.9823, 0.734, 0.7065], ["O", 0.4216, 0.305, 0.8226], ["O", 0.3601, 0.0402, 0.6067], ["O", 0.2968, 0.6162, 0.7808], ["Be", 0.884, 0.5704, 0.6255], ["Be", 0.0902, 0.2875, 0.8497], ["O", 0.2988, 0.7029, 0.692], ["O", 0.5704, 0.2243, 0.6294], ["Be", 0.1699, 0.8905, 0.5982], ["Hf", 0.9649, 0.5216, 0.7615], ["Be", 0.1614, 0.0946, 0.7203], ["O", 0.0771, 0.8447, 0.8905], ["Be", 0.5391, 0.5705, 0.8699], ["O", 0.5834, 0.5138, 0.5058], ["Be", 0.8451, 0.9175, 0.5341], ["O", 0.4146, 0.923, 0.6699], ["O", 0.3813, 0.2438, 0.5564], ["O", 0.8748, 0.3926, 0.7848], ["O", 0.5332, 0.2316, 0.9373], ["O", 0.0628, 0.4661, 0.9171], ["Be", 0.6289, 0.1049, 0.6429], ["O", 0.683, 0.443, 0.5717], ["Be", 0.7271, 0.5013, 0.521], ["O", 0.7155, 0.6933, 0.704], ["Be", 0.4079, 0.1906, 0.8009], ["O", 0.5442, 0.4493, 0.638], ["O", 0.1109, 0.165, 0.8641], ["Be", 0.2416, 0.5395, 0.6224], ["Be", 0.8602, 0.761, 0.9247], ["O", 0.4138, 0.5253, 0.7048], ["Be", 0.034, 0.2463, 0.6959], ["Be", 0.7461, 0.0204, 0.7784], ["O", 0.3837, 0.6797, 0.5311], ["O", 0.8509, 0.0225, 0.7499], ["O", 0.9812, 0.602, 0.8181], ["Be", 0.385, 0.7942, 0.8732], ["Be", 0.4351, 0.6225, 0.924], ["O", 0.1095, 0.2192, 0.9661], ["O", 0.0185, 0.8608, 0.5895], ["O", 0.6082, 0.8784, 0.7089], ["O", 0.7987, 0.1838, 0.5485], ["Be", 0.3769, 0.0604, 0.7308], ["Be", 0.0924, 0.185, 0.6178], ["O", 0.1497, 0.5589, 0.5873], ["Hf", 0.7333, 0.7608, 0.7617], ["O", 0.6606, 0.7877, 0.6292], ["O", 0.1088, 0.4419, 0.7497], ["O", 0.7547, 0.8608, 0.5632], ["Be", 0.282, 0.8786, 0.9455], ["O", 0.8376, 0.9402, 0.6321], ["O", 0.173, 0.9544, 0.9542], ["O", 0.0078, 0.8204, 0.6716], ["Be", 0.1064, 0.9062, 0.6806], ["O", 0.3988, 0.8442, 0.8284], ["O", 0.5615, 0.0938, 0.6964], ["O", 0.161, 0.9804, 0.5604], ["O", 0.2755, 0.3431, 0.7202], ["O", 0.6597, 0.0284, 0.9555], ["Be", 0.5175, 0.3912, 0.8138], ["O", 0.5148, 0.5248, 0.823], ["O", 0.6266, 0.3355, 0.7956], ["O", 0.3177, 0.5582, 0.9331], ["O", 0.6365, 0.4877, 0.7141], ["O", 0.9441, 0.0207, 0.5318], ["Hf", 0.9225, 0.124, 0.8665], ["O", 0.6432, 0.1015, 0.7817], ["Be", 0.231, 0.3378, 0.6668], ["Be", 0.3516, 0.7537, 0.5711], ["O", 0.4902, 0.3178, 0.6962], ["Be", 0.163, 0.3216, 0.7453], ["Be", 0.4898, 0.203, 0.5345], ["O", 0.0945, 0.9781, 0.7233], ["O", 0.8341, 0.7916, 0.8724], ["Hf", 0.205, 0.4825, 0.8823], ["Hf", 0.8916, 0.3824, 0.9175], ["Be", 0.5495, 0.0935, 0.749], ["O", 0.7777, 0.0209, 0.876], ["Be", 0.5294, 0.742, 0.6148], ["O", 0.5199, 0.7021, 0.9509], ["Be", 0.3508, 0.3768, 0.5363], ["O", 0.8308, 0.2213, 0.9187], ["O", 0.994, 0.0379, 0.9175], ["O", 0.9654, 0.487, 0.6446], ["O", 0.1894, 0.9338, 0.6453], ["O", 0.3302, 0.3624, 0.8982], ["O", 0.7604, 0.6302, 0.7971], ["O", 0.3357, 0.9247, 0.5], ["O", 0.2806, 0.079, 0.6999], ["Hf", 0.7286, 0.3782, 0.7483], ["Be", 0.6248, 0.7647, 0.679], ["O", 0.3227, 0.1149, 0.9165], ["Hf", 0.8288, 0.6193, 0.8567], ["Be", 0.8541, 0.3386, 0.8317], ["O", 0.1889, 0.1944, 0.5852], ["Be", 0.5476, 0.9663, 0.678], ["Be", 0.1306, 0.4686, 0.5518], ["O", 0.386, 0.377, 0.4862], ["O", 0.3593, 0.8682, 0.9848], ["Be", 0.4718, 0.3235, 0.6435], ["Be", 0.3885, 0.2792, 0.723], ["O", 0.9831, 0.106, 0.6037], ["O", 0.1187, 0.2564, 0.6582], ["Hf", 0.683, 0.1386, 0.912], ["Be", 0.5656, 0.4175, 0.5427], ["Hf", 0.9747, 0.9276, 0.766], ["Be", 0.5836, 0.2259, 0.6907], ["O", 0.3378, 0.3177, 0.636], ["O", 0.6635, 0.62, 0.8908], ["Be", 0.6453, 0.505, 0.9188], ["Be", 0.4088, 0.9691, 0.8108], ["O", 0.5496, 0.7552, 0.7703], ["Be", 0.3963, 0.4362, 0.9325], ["O", 0.1622, 0.3859, 0.8361], ["Be", 0.3043, 0.2506, 0.5967], ["O", 0.1008, 0.6403, 0.971], ["Be", 0.0397, 0.8828, 0.8463], ["O", 0.8188, 0.4049, 0.5066], ["Be", 0.9429, 0.862, 0.6312], ["O", 0.7464, 0.898, 0.8031], ["Be", 0.7946, 0.2455, 0.6719], ["Be", 0.4545, 0.9463, 0.6146], ["O", 0.7415, 0.7728, 0.9492], ["Be", 0.9413, 0.3781, 0.5244], ["O", 0.7965, 0.2145, 0.8296], ["O", 0.3878, 0.0882, 0.8296], ["O", 0.2198, 0.7744, 0.5796], ["Be", 0.4847, 0.5946, 0.5405], ["Be", 0.4686, 0.5213, 0.605], ["O", 0.9135, 0.2855, 0.6891], ["O", 0.7532, 0.5745, 0.6364], ["Be", 0.0351, 0.9153, 0.9309], ["Be", 0.0643, 0.5299, 0.6707], ["O", 0.703, 0.2536, 0.7081], ["Be", 0.6414, 0.7113, 0.9307], ["O", 0.2925, 0.8101, 0.9053], ["Hf", 0.7039, 0.2707, 0.5891], ["O", 0.5952, 0.9863, 0.6267], ["Be", 0.9312, 0.1565, 0.5511], ["O", 0.1692, 0.65, 0.863], ["Be", 0.0811, 0.6867, 0.8269], ["Hf", 0.1555, 0.113, 0.9229], ["O", 0.9437, 0.8402, 0.9593], ["O", 0.4964, 0.7164, 0.6655], ["O", 0.7584, 0.6333, 0.5222], ["Be", 0.0326, 0.9908, 0.5695], ["O", 0.9104, 0.6655, 0.5935], ["O", 0.4454, 0.4617, 0.56], ["O", 0.9074, 0.7743, 0.7451], ["O", 0.7713, 0.363, 0.6391], ["O", 0.3623, 0.5821, 0.6233], ["Hf", 0.4216, 0.215, 0.8831], ["O", 0.7392, 0.4503, 0.9432], ["O", 0.0706, 0.8071, 0.808], ["O", 0.2135, 0.3779, 0.5406], ["O", 0.9635, 0.3043, 0.8615], ["Be", 0.786, 0.9038, 0.8523], ["O", 0.387, 0.3929, 0.9801], ["Be", 0.5252, 0.8679, 0.7464], ["O", 0.1097, 0.6771, 0.5028], ["O", 0.5142, 0.4956, 0.9129], ["Hf", 0.2988, 0.0666, 0.545], ["Be", 0.3023, 0.004, 0.6549], ["Hf", 0.735, 0.6922, 0.5819], ["O", 0.7652, 0.1453, 0.6371], ["O", 0.9136, 0.6295, 0.917], ["O", 0.8658, 0.8676, 0.4895], ["Be", 0.7334, 0.5675, 0.6931], ["O", 0.8432, 0.4948, 0.7126], ["O", 0.5863, 0.179, 0.861], ["O", 0.4769, 0.082, 0.519], ["Hf", 0.0726, 0.6976, 0.565], ["O", 0.4234, 0.1752, 0.7521], ["Be", 0.1438, 0.2539, 0.54], ["Be", 0.5227, 0.4551, 0.692], ["O", 0.1024, 0.2063, 0.7372], ["O", 0.914, 0.37, 0.9828], ["Hf", 0.4359, 0.6734, 0.8056], ["Be", 0.1784, 0.7636, 0.8888], ["Be", 0.0269, 0.5863, 0.9355], ["O", 0.0031, 0.2655, 0.5373], ["O", 0.0468, 0.6181, 0.7091], ["O", 0.5939, 0.282, 0.5343], ["O", 0.9756, 0.9894, 0.8278], ["Hf", 0.2569, 0.5524, 0.7239], ["O", 0.4425, 0.8259, 0.5942], ["O", 0.1879, 0.4851, 0.6643], ["Be", 0.6642, 0.2007, 0.8178], ["O", 0.201, 0.1667, 0.5058], ["O", 0.5603, 0.6366, 0.5826]]}, "definitions": "The barrier for holes is the channel's valence edge less the insulator's, and that for electrons is the insulator's conduction edge less the channel's. By our own rule, the glass's valence edge passes over one filled level for every 20 anions, which in oxides usually puts it 0.2 to 0.7 eV under the highest, and with nitrogen can put it further. Its conduction edge passes over up to as many empty levels that are spread over fewer than ten atoms.", "run_times": ["r²SCAN and HSE06 on the channel's crystal in our DFT code (8 atoms): 279 s on 16 vCPUs (AMD EPYC).", "melt, quench and vibrations of the glass with PET-MAD, 6 runs (132 atoms): 2,787 to 2,950 s each on 4 vCPUs (AMD EPYC).", "r²SCAN relaxation of the glass in our DFT code, 6 runs (132 atoms): 144 to 952 s each on 16 vCPUs (AMD EPYC, Intel Xeon).", "levels of the glass in our DFT code, once with HSE06 and twice with dielectric-dependent PBE0, 6 runs (132 atoms): 293 to 838 s each on 16 vCPUs (AMD EPYC, Intel Xeon).", "melt and quench of the insulator on the channel with PET-MAD, 10 runs (287 atoms): 666 to 1,872 s each on 16 vCPUs (AMD EPYC, Intel Xeon).", "r²SCAN relaxation of the stack in our DFT code, 10 runs (287 atoms): 235 to 512 s each on 16 vCPUs (AMD EPYC, Intel Xeon)."]}